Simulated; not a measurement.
{"formula": "Mo2O4(PO4)", "space_group": "P2_12_12_1", "property": "relaxed structure and formation energy", "method": {"name": "r²SCAN+U (U = 2.7 eV on Mo)", "program": "dft", "known_error": "On oxides and halides with a U in our tests, it missed measured formation enthalpies by 0.03 eV per atom and volumes by 1% on average. Its competing phases and elements may have used any of our builds. Put on one zero, their energies agreed within 0.13 meV per atom in nine of ten, but about one magnetic run in fifty ended in another state."}, "notes": ["The hull is built from a list of measured and predicted phases of these elements, in the same method. Most of those were relaxed by a learned potential and then loosely by DFT, which in a few left the potential's cell as it was.", "The energies of the metals with a U, and of O₂, F₂ and Cl₂, each have a shift that is fitted to measured formation enthalpies.", "The states at the Fermi level are averaged over about 0.1 eV.", "A label such as Mo1 counts that element's sites, in the structure's order.", "The formation energy is relative to Mo's fitted energy, black P (measured enthalpies usually start from red P or else from white P, which lies higher) and O₂'s fitted energy.", "Our list of phases has no other structure of this formula, so none was compared.", "The relaxed crystal is itself among the listed phases, one from the Materials Project.", "r²SCAN+U can choose the wrong magnetic order, or give one to a crystal that really has none.", "A U can give moments to a compound with one d electron that really has none, as it does the metal SrVO₃, and VO₂, whose ions really pair."], "caution": "Some of these results are doubtful; see the notes after them.", "structure": {"cell": {"a": 5.272, "b": 6.573, "c": 17.362}, "sites": [["Mo", "4a", 0.2391, 0.0903, 0.0444], ["Mo", "4a", 0.2423, 0.7441, 0.8733], ["P", "4a", 0.2278, 0.4519, 0.1882], ["O", "4a", 0.0227, 0.8951, 0.099], ["O", "4a", 0.0308, 0.5557, 0.9146], ["O", "4a", 0.0351, 0.0476, 0.3195], ["O", "4a", 0.0463, 0.7251, 0.4937], ["O", "4a", 0.0646, 0.4009, 0.6634], ["O", "4a", 0.2281, 0.6057, 0.7723], ["O", "4a", 0.2402, 0.2585, 0.1388], ["O", "4a", 0.244, 0.9083, 0.9589]], "relaxed_in": "r²SCAN+U (U = 2.7 eV on Mo)", "before_relaxation": {"source": "a calculated one from the Materials Project", "space_group": "P2_1", "cell": {"a": 6.666, "b": 5.373, "c": 17.624, "beta": 90.18}, "sites": [["Mo", "2a", 0.0044, 0, 0.1284], ["Mo", "2a", 0.1628, 0.4968, 0.5434], ["Mo", "2a", 0.3367, 0.4998, 0.0432], ["Mo", "2a", 0.4963, 0.997, 0.6274], ["P", "2a", 0.1963, 0.9861, 0.3136], ["P", "2a", 0.3043, 0.0024, 0.8124], ["O", "2a", 0.0034, 0.9979, 0.362], ["O", "2a", 0.0133, 0.2257, 0.5039], ["O", "2a", 0.1393, 0.0092, 0.2291], ["O", "2a", 0.1598, 0.4974, 0.9592], ["O", "2a", 0.1639, 0.7482, 0.0934], ["O", "2a", 0.1717, 0.2406, 0.091], ["O", "2a", 0.1796, 0.77, 0.83], ["O", "2a", 0.1855, 0.2433, 0.8252], ["O", "2a", 0.2979, 0.7321, 0.3251], ["O", "2a", 0.3171, 0.7716, 0.588], ["O", "2a", 0.3348, 0.2032, 0.3344], ["O", "2a", 0.3409, 0.4966, 0.4601], ["O", "2a", 0.3471, 0.2629, 0.596], ["O", "2a", 0.3657, 0.9915, 0.7283], ["O", "2a", 0.4955, 0.004, 0.8621], ["O", "2a", 0.4954, 0.7557, 0.0004]]}}, "values": {"formation_energy_eV_per_atom": -2.102, "energy_above_hull_meV_per_atom": 22, "band_gap_eV": 0.0, "states_at_fermi_level_per_eV_per_atom": 0.07, "unenhanced_sommerfeld_coefficient_mJ_per_K2_per_mol_of_atoms": 0.16, "density_g_per_cm3": 3.87, "volume_Å3_per_atom": 13.68, "magnetic_order": "ferromagnetic", "kind_of_order_is_decided_in_this_method": false, "net_moment_μB_per_formula_unit": 1.0, "dimensions_of_bonding": 3, "is_polar": false, "nearest_neighbours_Å": {"P–O": 1.52, "Mo–O": 1.8}, "neighbours": {"Mo1 and Mo2": "6 O at 1.80 to 2.03 Å [MoO₆ octahedron, uneven bonds, angles 86 to 95°]", "P": "4 O (1 at 1.52 and 3 at 1.53 Å)", "O1, O2, O4 and O8": "2 Mo at 1.80 to 1.96 Å (160 to 177° apart)", "O3, O5, O6 and O7": "1 P at 1.52 to 1.53 Å and 1 Mo at 1.98 to 2.03 Å (P–O–Mo 147 to 171°)"}, "shortest_distances_of_other_pairs_Å": {"Mo–Mo": 3.71}, "lowest_mixture_of_other_formulas": [{"formula": "MoO(PO4)", "space_group": "P4/n", "share_of_atoms": 0.636, "formation_energy_eV_per_atom": -2.251, "structure_is_from": "the Materials Project"}, {"formula": "MoO3", "space_group": "P2_1/c", "share_of_atoms": 0.364, "formation_energy_eV_per_atom": -1.901, "structure_is_from": "the Materials Project"}], "energy_above_that_mixture_meV_per_atom": 22}, "notes_on_the_results": {"notes": ["DFT reaches this structure both by itself and after a learned potential has taken the relaxation's first steps. No distortion of lower symmetry was looked for, except any that an order of spins or orbitals brings, so the crystal may be unstable against one.", "The crystal's relaxation began in space group P2_1 with 44 atoms in the primitive cell, and ended within 0.03 Å of the higher symmetry of space group P2_12_12_1.", "Through its 6 O, Mo1 shares corners with 5 Mo (Mo–O–Mo 160 to 177°) and 1 P. Through its 6 O, Mo2 shares corners with 3 Mo (Mo–O–Mo 160 to 177°) and 3 P. Through its 4 O, P shares corners with 4 Mo.", "The MoO₃ in the mixture lies 29 meV per atom below a measured form, which is in space group Pnma (COD 9014987).", "The magnetic order is undecided, since the lowest states are too close to rank with confidence.", "Occupations of the d shells' natural orbitals, out of 1 for each spin, with U = 2.7 eV on Mo: Mo2, majority 0.48, 0.47, 0.43, 0.38 × 2 and minority 0.38, 0.37, 0.31 × 3; Mo1, majority 0.59, 0.56, 0.53, 0.38, 0.37 and minority 0.37, 0.35, 0.26, 0.25, 0.24.", "The electrons with a U may settle in several states, and this is the lowest that a search found in this cell.", "Its Fermi level lies about 1.1 eV above a gap of about 0.4 eV, with 4 electrons between them for every 44 atoms.", "The crystal comes out as a metal with its U, which suits insulators: a U favours moments, and an order of charges or orbitals that would open a gap can be missed."]}, "run_times": {"relaxation_and_ground_state": ["The learned potential PET-MAD, first guess at the structure, which DFT may not use (44 atoms): 16 s on 4 vCPUs (Intel Xeon).", "r²SCAN+U single point, 21 runs (44 atoms, spin-polarised): from 68 s (18 k-points) to 22 min (50 k-points, light settings) on 16 vCPUs (AMD EPYC), summing to 4.4 h.", "r²SCAN+U single point (44 atoms, 18 k-points, spin-polarised): 6.1 min on 4 vCPUs (Intel Xeon 6975P-C).", "r²SCAN+U search for the lowest filling of the orbitals, 2 runs (44 atoms, 9 k-points, spin-polarised, light settings): 13 to 17 min each on 4 vCPUs (Intel Xeon 6975P-C).", "r²SCAN+U search for the lowest filling of the orbitals (44 atoms, 9 k-points, spin-polarised, light settings): 51 s on 16 vCPUs (AMD EPYC).", "r²SCAN+U single point (44 atoms, 18 k-points, spin-polarised): 8 s on one H100 GPU.", "r²SCAN+U single point, 4 runs (44 atoms, spin-polarised): from 17 s (12 k-points, light settings) to 59 s (18 k-points) on 16 vCPUs (AMD EPYC), summing to 2.0 min.", "r²SCAN+U single point, 5 runs (44 atoms, spin-polarised): from 51 s to 4.2 min (both of those: 16 k-points) on 4 vCPUs, summing to 11 min.", "r²SCAN+U single point, with its SCF unconverged (44 atoms, 18 k-points, spin-polarised): 7.0 min on 4 vCPUs (AMD EPYC 9R45).", "r²SCAN+U relaxation, 5 runs (44 atoms): from 86 s (24 k-points, spin-polarised, 7 steps) to 11 min (144 k-points, spin-polarised, 9 steps) on 16 vCPUs (AMD EPYC), summing to 32 min.", "r²SCAN+U single point, 30 runs: from 21 s (44 atoms, 50 k-points, light settings) to 6.5 min (88 atoms, 84 k-points, spin-polarised) on 16 vCPUs, summing to 64 min.", "r²SCAN+U relaxation, 3 runs (spin-polarised): from 4.2 min (44 atoms, 72 k-points, 7 steps) to 19 min (88 atoms, 36 k-points, 16 steps) on 16 vCPUs (AMD EPYC), summing to 28 min.", "r²SCAN+U single point with band energies, 2 runs (44 atoms, 168 k-points, spin-polarised): 2.4 min (bands at 28 k-points) and 5.9 min (bands at 122 k-points) on 16 vCPUs.", "r²SCAN+U single point with band energies (44 atoms, 168 k-points, bands at 11 k-points, spin-polarised): 8 s on one H100 GPU.", "Together these used 110 vCPU-hours and 15 s of an H100."]}}